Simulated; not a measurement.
{"material": "amorphous Ga₀.₉Hf₀.₁O₁.₅₅ on Ge₇Sn", "family": "amorphous insulators on silicon, germanium and other cubic channels", "design": {"channel": "Ge7Sn", "host": "Ga", "guest": "Hf", "share": 0.1, "nitrogen": 0}, "what": "one periodic stack of amorphous Ga₀.₉Hf₀.₁O₁.₅₅ and Ge₇Sn(001), with two interfaces", "formula": "Ga54Hf6Sn12Ge76O109", "method": "A stack is periodic, with two abrupt interfaces on Ge₇Sn(001), and has no native oxide, interlayer, hydrogen or fixed charge. The insulator has just enough extra anions to take the electrons of the faces' cut bonds. The channel is an unstrained, ordered cell of eight atoms, and not a random alloy. The insulator was melted and quenched between the faces by the learned potential PET-MAD, with every mass set to 25 u, under restraints that keep the channel whole, its back bonds free of anions, the anions apart and the film unpolarised. Then r²SCAN relaxed it for up to about eight steps at one k-point, with the channel's inner planes held, and lined up the two sides by the potentials at their atoms. The insulator's edges are medians over 6 cells of the glass alone, which PET-MAD quenched and r²SCAN relaxed. They are from PBE0 with 1/ε∞ of exact exchange, in one snapshot of PET-MAD's zero-point and 300 K vibrations. The channel's edges are HSE06's at r²SCAN's lattice, with the valence edge raised as spin–orbit coupling raises r²SCAN's. The code is our DFT code, but for the channel's lattice and spin–orbit shift and the glass's ε∞, which are VASP's.", "check_against_measurements": {"summary": "This method failed its check, against internal photoemission from one group on 12 channels and photoemission from seven groups on silicon. Between channels, a change in the insulator's conduction edge over the channel's valence edge was 0.68 eV off (root mean square), where 0.5 was allowed and predicting no change gives 0.70. A change of insulator was 0.69 eV off for electrons, against 0.64, and 0.87 for holes, against 0.92. Without silica, both were about twice as far off as predicting no change. Against internal photoemission, the conduction edges of insulators other than silica lay 0.5 eV too low on silicon, on average, and 0.5 eV too high on germanium. Barriers for holes were 0.7 eV too high on average, and Al₂O₃'s and HfO₂'s on silicon 0.9 to 2.3 eV too high. Nine of the alloy channels weren't compared, SiGe among them. The channel's gap, which the barrier for electrons subtracts, is unchecked, as are the density, the permittivity and the bonds.", "properties": {}}, "caveats": ["The potential feels no long-range field, and it sets where the ions near the interface end up, and so the interface's dipole. Melting eight pairs again in r²SCAN moved their mean barriers by up to 0.7 eV, and the standard errors leave that out.", "A stack has a gap if r²SCAN gives it over 0.3 eV at its one k-point. The others are averaged in, and the mean is unsound if they are the majority.", "By our own rule, a cell is partly crystallised if its cations' strongest Bragg peak is over half a perfect crystal's. Glassy ones have 0.15 to 0.4 of it, and some lie between.", "The hybrid's gaps of these glasses can miss those of real films by about 2 eV either way. Silica's is 9.9 eV against a measured 8.9 (Afanas'ev and Stesmans, 2000)."], "caution": "Some of these results are doubtful; see the notes after them.", "this_stack": {"electron_barrier_ev": 0.744, "hole_barrier_ev": 4.108, "r2scan_gap_at_one_k_point_ev": 0.105}, "mean_of_all_stacks": {"electron_barrier_ev": 0.697, "hole_barrier_ev": 4.155, "percent_with_a_gap": 60.0}, "partly_crystallised": false, "strongest_bragg_peak_of_the_cations": 0.195, "mean_atom_of_the_channel_faces": {"bonds_to_insulator_anions": 2.25, "bonds_to_insulator_cations": 0.062, "bonds_along_the_face": 0.0, "share_with_under_four_bonds": 0.0}, "largest_force_left_ev_angstrom": 0.306, "quench_ps": 14.4, "structure_from_learned_potential": {"lattice_angstrom": [[11.592, 0.0, 0.0], [0.0, 11.592, 0.0], [0.0, 0.0, 32.723]], "sites_fractional": [["Ge", 0.0418, 0.0243, 0.444], ["Ge", 0.2464, 0.2475, 0.4343], ["Ge", 0.9891, 0.4387, 0.4512], ["Ge", 0.2734, 0.8246, 0.4577], ["Ge", 0.5033, 0.9781, 0.4416], ["Ge", 0.7506, 0.2786, 0.4465], ["Ge", 0.4632, 0.43, 0.4376], ["Ge", 0.7166, 0.7596, 0.4497], ["Ge", 0.1123, 0.3638, 0.396], ["Sn", 0.3871, 0.1197, 0.3963], ["Ge", 0.1359, 0.8731, 0.4003], ["Sn", 0.3725, 0.6158, 0.404], ["Ge", 0.6303, 0.3785, 0.3953], ["Sn", 0.8661, 0.1187, 0.4057], ["Ge", 0.6293, 0.869, 0.3946], ["Sn", 0.9012, 0.6378, 0.4266], ["Ge", 0.9911, 0.2417, 0.3538], ["Ge", 0.2489, 0.9945, 0.353], ["Ge", 0.9992, 0.7468, 0.3609], ["Ge", 0.2368, 0.4947, 0.3556], ["Ge", 0.51, 0.2548, 0.3521], ["Ge", 0.7487, 0.9958, 0.354], ["Ge", 0.4988, 0.7486, 0.3543], ["Ge", 0.7646, 0.5182, 0.3596], ["Ge", 0.125, 0.125, 0.3114], ["Ge", 0.375, 0.375, 0.3114], ["Ge", 0.125, 0.625, 0.3114], ["Ge", 0.375, 0.875, 0.3114], ["Ge", 0.625, 0.125, 0.3114], ["Ge", 0.875, 0.375, 0.3114], ["Ge", 0.625, 0.625, 0.3114], ["Ge", 0.875, 0.875, 0.3114], ["Ge", 0.0041, 0.9959, 0.2686], ["Ge", 0.2459, 0.2541, 0.2686], ["Ge", 0.0041, 0.4959, 0.2686], ["Ge", 0.2459, 0.7541, 0.2686], ["Ge", 0.5041, 0.9959, 0.2686], ["Ge", 0.7459, 0.2541, 0.2686], ["Ge", 0.5041, 0.4959, 0.2686], ["Ge", 0.7459, 0.7541, 0.2686], ["Ge", 0.125, 0.375, 0.2229], ["Sn", 0.375, 0.125, 0.2229], ["Ge", 0.125, 0.875, 0.2229], ["Sn", 0.375, 0.625, 0.2229], ["Ge", 0.625, 0.375, 0.2229], ["Sn", 0.875, 0.125, 0.2229], ["Ge", 0.625, 0.875, 0.2229], ["Sn", 0.875, 0.625, 0.2229], ["Ge", 0.0041, 0.2541, 0.1771], ["Ge", 0.2459, 0.9959, 0.1771], ["Ge", 0.0041, 0.7541, 0.1771], ["Ge", 0.2459, 0.4959, 0.1771], ["Ge", 0.5041, 0.2541, 0.1771], ["Ge", 0.7459, 0.9959, 0.1771], ["Ge", 0.5041, 0.7541, 0.1771], ["Ge", 0.7459, 0.4959, 0.1771], ["Ge", 0.125, 0.125, 0.1343], ["Ge", 0.375, 0.375, 0.1343], ["Ge", 0.125, 0.625, 0.1343], ["Ge", 0.375, 0.875, 0.1343], ["Ge", 0.625, 0.125, 0.1343], ["Ge", 0.875, 0.375, 0.1343], ["Ge", 0.625, 0.625, 0.1343], ["Ge", 0.875, 0.875, 0.1343], ["Ge", 0.0065, 0.9977, 0.0894], ["Ge", 0.2527, 0.2475, 0.0882], ["Ge", 0.0096, 0.5043, 0.0872], ["Ge", 0.2394, 0.7571, 0.0938], ["Ge", 0.5073, 0.9995, 0.0885], ["Ge", 0.7481, 0.2525, 0.0901], ["Ge", 0.5098, 0.4843, 0.0904], ["Ge", 0.7466, 0.7639, 0.0889], ["Ge", 0.1391, 0.3773, 0.0418], ["Sn", 0.383, 0.1213, 0.0374], ["Ge", 0.1072, 0.8517, 0.0468], ["Sn", 0.3689, 0.6224, 0.0502], ["Ge", 0.6217, 0.3588, 0.0428], ["Sn", 0.8824, 0.1334, 0.0398], ["Ge", 0.641, 0.8957, 0.0395], ["Sn", 0.9051, 0.6719, 0.0424], ["Ge", 0.9808, 0.306, 0.9955], ["Ge", 0.2627, 0.9473, 0.0024], ["Ge", 0.9256, 0.7799, 0.9703], ["Ge", 0.274, 0.4366, 0.9835], ["Ge", 0.4885, 0.245, 0.9732], ["Ge", 0.7646, 0.0142, 0.9839], ["Ge", 0.5007, 0.7615, 0.0079], ["Ge", 0.7565, 0.5056, 0.0101], ["Hf", 0.0905, 0.5557, 0.8199], ["O", 0.0248, 0.9768, 0.4968], ["O", 0.3063, 0.4916, 0.6262], ["Ga", 0.7478, 0.1309, 0.8246], ["O", 0.5611, 0.4672, 0.6445], ["O", 0.8862, 0.0144, 0.7152], ["Ga", 0.5465, 0.0659, 0.6512], ["Ga", 0.2632, 0.6967, 0.6753], ["O", 0.3687, 0.8295, 0.9838], ["O", 0.882, 0.2765, 0.5657], ["O", 0.849, 0.9105, 0.9535], ["O", 0.8665, 0.8467, 0.8558], ["O", 0.0401, 0.3761, 0.8101], ["O", 0.1238, 0.7592, 0.5395], ["O", 0.0538, 0.8302, 0.7695], ["O", 0.2838, 0.7889, 0.9066], ["O", 0.3421, 0.1596, 0.7078], ["Ga", 0.1038, 0.8759, 0.7158], ["O", 0.7903, 0.7971, 0.7704], ["Ga", 0.4757, 0.6374, 0.4953], ["O", 0.0814, 0.4011, 0.6004], ["O", 0.2059, 0.9947, 0.9553], ["O", 0.4117, 0.6615, 0.6913], ["O", 0.6706, 0.2674, 0.4952], ["Ga", 0.3072, 0.3663, 0.6622], ["Ga", 0.3559, 0.5098, 0.5729], ["Ga", 0.8298, 0.47, 0.701], ["Ga", 0.7722, 0.0818, 0.6858], ["Ga", 0.2294, 0.8203, 0.5761], ["Ga", 0.0999, 0.8775, 0.8201], ["Ga", 0.4033, 0.2714, 0.7419], ["Ga", 0.1455, 0.5598, 0.6147], ["Ga", 0.3458, 0.6912, 0.9472], ["Ga", 0.9327, 0.721, 0.7571], ["O", 0.4272, 0.3704, 0.5584], ["O", 0.8837, 0.4323, 0.9859], ["Ga", 0.7994, 0.7319, 0.8884], ["Hf", 0.6711, 0.6781, 0.7443], ["O", 0.3383, 0.1218, 0.5309], ["O", 0.8831, 0.8078, 0.5555], ["Ga", 0.8008, 0.5425, 0.8185], ["Ga", 0.9997, 0.3892, 0.5501], ["O", 0.4296, 0.9956, 0.7612], ["O", 0.4909, 0.0836, 0.5936], ["O", 0.2585, 0.9236, 0.497], ["Ga", 0.8747, 0.6524, 0.5791], ["O", 0.0679, 0.893, 0.6566], ["O", 0.627, 0.292, 0.5707], ["Ga", 0.5901, 0.9794, 0.7496], ["O", 0.4128, 0.6597, 0.837], ["O", 0.9971, 0.3093, 0.9408], ["O", 0.9609, 0.4116, 0.7239], ["O", 0.9917, 0.0092, 0.8111], ["O", 0.7846, 0.4683, 0.6477], ["Ga", 0.4348, 0.0087, 0.5473], ["O", 0.8236, 0.0949, 0.8723], ["Ga", 0.3799, 0.5057, 0.863], ["O", 0.3117, 0.2548, 0.6208], ["Ga", 0.0648, 0.0099, 0.6206], ["O", 0.1562, 0.5739, 0.6754], ["Ga", 0.7032, 0.219, 0.9098], ["O", 0.5848, 0.316, 0.9356], ["O", 0.6366, 0.6521, 0.6853], ["O", 0.4121, 0.3451, 0.8655], ["O", 0.6348, 0.865, 0.5614], ["O", 0.2367, 0.7184, 0.6192], ["O", 0.1412, 0.55, 0.7634], ["O", 0.526, 0.4811, 0.4872], ["O", 0.3711, 0.5573, 0.9157], ["O", 0.7231, 0.6194, 0.5824], ["Ga", 0.7443, 0.2105, 0.5446], ["O", 0.752, 0.0541, 0.5445], ["O", 0.9118, 0.0334, 0.6043], ["Ga", 0.3323, 0.9869, 0.7114], ["Ga", 0.9379, 0.9939, 0.8656], ["Ga", 0.6454, 0.3887, 0.7616], ["Ga", 0.9433, 0.0751, 0.7623], ["O", 0.5267, 0.2873, 0.7794], ["O", 0.0821, 0.9345, 0.8761], ["O", 0.2376, 0.374, 0.9336], ["O", 0.2573, 0.8306, 0.7063], ["O", 0.7975, 0.5752, 0.8728], ["Ga", 0.5722, 0.6553, 0.8483], ["O", 0.0085, 0.7012, 0.478], ["O", 0.5488, 0.7359, 0.6265], ["O", 0.1746, 0.0263, 0.7243], ["O", 0.656, 0.7845, 0.8636], ["O", 0.7835, 0.4057, 0.7916], ["Ga", 0.9701, 0.7618, 0.6532], ["O", 0.2686, 0.8955, 0.8223], ["O", 0.15, 0.1388, 0.4627], ["Hf", 0.1803, 0.0728, 0.5234], ["O", 0.5825, 0.8285, 0.7308], ["Ga", 0.5604, 0.3678, 0.5262], ["O", 0.1455, 0.716, 0.8375], ["Ga", 0.1905, 0.3212, 0.8183], ["O", 0.4082, 0.394, 0.7051], ["O", 0.3917, 0.1288, 0.8429], ["O", 0.8224, 0.6058, 0.7308], ["O", 0.4554, 0.6282, 0.5515], ["O", 0.0025, 0.7413, 0.7065], ["O", 0.5706, 0.5237, 0.7458], ["O", 0.1791, 0.336, 0.6958], ["Ga", 0.1645, 0.2625, 0.5995], ["Hf", 0.5418, 0.4961, 0.937], ["O", 0.1152, 0.2188, 0.5484], ["O", 0.5575, 0.5197, 0.8761], ["O", 0.2679, 0.2572, 0.7752], ["O", 0.241, 0.4702, 0.8373], ["O", 0.7051, 0.5207, 0.956], ["O", 0.6936, 0.0035, 0.6414], ["O", 0.0202, 0.4882, 0.8855], ["Hf", 0.7801, 0.916, 0.5966], ["O", 0.7788, 0.879, 0.4772], ["Ga", 0.6722, 0.339, 0.6558], ["Ga", 0.1107, 0.4731, 0.7166], ["Ga", 0.4974, 0.2443, 0.8347], ["O", 0.4061, 0.8606, 0.4342], ["O", 0.1636, 0.9729, 0.5778], ["Ga", 0.1793, 0.1925, 0.7269], ["O", 0.875, 0.3469, 0.4692], ["O", 0.1769, 0.2523, 0.8701], ["O", 0.7133, 0.3551, 0.7127], ["O", 0.6376, 0.2067, 0.8549], ["Ga", 0.6788, 0.9411, 0.5137], ["O", 0.9495, 0.5464, 0.5453], ["O", 0.6669, 0.6246, 0.8048], ["Ga", 0.7436, 0.8585, 0.8193], ["O", 0.797, 0.3405, 0.8989], ["O", 0.5102, 0.6692, 0.9611], ["O", 0.5323, 0.9903, 0.4976], ["O", 0.3506, 0.3418, 0.4601], ["Ga", 0.5131, 0.7669, 0.5753], ["O", 0.4276, 0.4034, 0.9772], ["O", 0.0357, 0.202, 0.7517], ["O", 0.862, 0.6787, 0.9349], ["O", 0.6905, 0.1038, 0.9485], ["O", 0.075, 0.4414, 0.4974], ["O", 0.066, 0.7792, 0.9509], ["Ga", 0.6667, 0.5914, 0.6325], ["O", 0.9332, 0.62, 0.8032], ["Ga", 0.5007, 0.5261, 0.6936], ["O", 0.4507, 0.9458, 0.6731], ["Ga", 0.4691, 0.2462, 0.597], ["Ga", 0.0889, 0.6041, 0.5209], ["O", 0.6738, 0.9946, 0.8006], ["O", 0.0675, 0.1694, 0.6323], ["O", 0.3329, 0.6727, 0.4677], ["O", 0.2076, 0.552, 0.557], ["Ga", 0.9126, 0.1956, 0.6149], ["O", 0.5976, 0.7267, 0.4829], ["O", 0.2843, 0.5943, 0.9901], ["Ga", 0.1532, 0.8805, 0.923], ["Ga", 0.2935, 0.7563, 0.8519], ["Ga", 0.3624, 0.0131, 0.8105], ["O", 0.3965, 0.1747, 0.9366], ["O", 0.6275, 0.0866, 0.7114], ["Ga", 0.1012, 0.3631, 0.904], ["Ga", 0.9906, 0.8268, 0.5148], ["O", 0.5492, 0.2313, 0.648], ["O", 0.0007, 0.646, 0.6163], ["O", 0.8269, 0.7977, 0.6354], ["Hf", 0.868, 0.473, 0.9208], ["O", 0.3859, 0.8611, 0.5636], ["Ga", 0.9321, 0.3204, 0.7725], ["Ga", 0.5145, 0.7869, 0.6783], ["O", 0.8003, 0.2172, 0.6535], ["O", 0.8334, 0.1861, 0.7822], ["Ga", 0.3172, 0.2531, 0.8997]]}, "structure_after_r2scan": {"lattice_angstrom": [[11.592, 0.0, 0.0], [0.0, 11.592, 0.0], [0.0, 0.0, 32.723]], "sites_fractional": [["Ge", 0.0343, 0.0426, 0.445], ["Ge", 0.2392, 0.2622, 0.4328], ["Ge", 0.9852, 0.4566, 0.4495], ["Ge", 0.2625, 0.8394, 0.4669], ["Ge", 0.4914, 0.9795, 0.4412], ["Ge", 0.7415, 0.3032, 0.4448], ["Ge", 0.4369, 0.4657, 0.4361], ["Ge", 0.7048, 0.7709, 0.4521], ["Ge", 0.1052, 0.3757, 0.3934], ["Sn", 0.3808, 0.1284, 0.3973], ["Ge", 0.1347, 0.8852, 0.4058], ["Sn", 0.3218, 0.6444, 0.4015], ["Ge", 0.6134, 0.402, 0.3955], ["Sn", 0.8525, 0.1295, 0.4068], ["Ge", 0.6171, 0.8669, 0.3936], ["Sn", 0.8944, 0.6538, 0.4273], ["Ge", 0.9886, 0.2421, 0.3536], ["Ge", 0.2491, 0.9949, 0.3542], ["Ge", 0.0033, 0.754, 0.3618], ["Ge", 0.2423, 0.4914, 0.3517], ["Ge", 0.5117, 0.2586, 0.3529], ["Ge", 0.7452, 0.9936, 0.3542], ["Ge", 0.4871, 0.7374, 0.3539], ["Ge", 0.7643, 0.5225, 0.3589], ["Ge", 0.125, 0.125, 0.3114], ["Ge", 0.375, 0.375, 0.3114], ["Ge", 0.125, 0.625, 0.3114], ["Ge", 0.375, 0.875, 0.3114], ["Ge", 0.625, 0.125, 0.3114], ["Ge", 0.875, 0.375, 0.3114], ["Ge", 0.625, 0.625, 0.3114], ["Ge", 0.875, 0.875, 0.3114], ["Ge", 0.0041, 0.9959, 0.2686], ["Ge", 0.2459, 0.2541, 0.2686], ["Ge", 0.0041, 0.4959, 0.2686], ["Ge", 0.2459, 0.7541, 0.2686], ["Ge", 0.5041, 0.9959, 0.2686], ["Ge", 0.7459, 0.2541, 0.2686], ["Ge", 0.5041, 0.4959, 0.2686], ["Ge", 0.7459, 0.7541, 0.2686], ["Ge", 0.125, 0.375, 0.2229], ["Sn", 0.375, 0.125, 0.2229], ["Ge", 0.125, 0.875, 0.2229], ["Sn", 0.375, 0.625, 0.2229], ["Ge", 0.625, 0.375, 0.2229], ["Sn", 0.875, 0.125, 0.2229], ["Ge", 0.625, 0.875, 0.2229], ["Sn", 0.875, 0.625, 0.2229], ["Ge", 0.0041, 0.2541, 0.1771], ["Ge", 0.2459, 0.9959, 0.1771], ["Ge", 0.0041, 0.7541, 0.1771], ["Ge", 0.2459, 0.4959, 0.1771], ["Ge", 0.5041, 0.2541, 0.1771], ["Ge", 0.7459, 0.9959, 0.1771], ["Ge", 0.5041, 0.7541, 0.1771], ["Ge", 0.7459, 0.4959, 0.1771], ["Ge", 0.125, 0.125, 0.1343], ["Ge", 0.375, 0.375, 0.1343], ["Ge", 0.125, 0.625, 0.1343], ["Ge", 0.375, 0.875, 0.1343], ["Ge", 0.625, 0.125, 0.1343], ["Ge", 0.875, 0.375, 0.1343], ["Ge", 0.625, 0.625, 0.1343], ["Ge", 0.875, 0.875, 0.1343], ["Ge", 0.0076, 0.9953, 0.0905], ["Ge", 0.2513, 0.2472, 0.0893], ["Ge", 0.0078, 0.5058, 0.0878], ["Ge", 0.2377, 0.7594, 0.095], ["Ge", 0.5032, 0.0031, 0.0888], ["Ge", 0.746, 0.2518, 0.0913], ["Ge", 0.5109, 0.481, 0.0903], ["Ge", 0.7464, 0.7631, 0.0891], ["Ge", 0.1363, 0.3788, 0.0449], ["Sn", 0.3749, 0.1206, 0.0371], ["Ge", 0.1017, 0.8467, 0.0477], ["Sn", 0.3718, 0.6277, 0.0535], ["Ge", 0.6267, 0.3593, 0.0421], ["Sn", 0.8816, 0.1338, 0.0428], ["Ge", 0.6385, 0.8994, 0.0409], ["Sn", 0.9104, 0.6782, 0.0433], ["Ge", 0.9795, 0.3009, 0.9991], ["Ge", 0.2516, 0.9485, 0.005], ["Ge", 0.9105, 0.7904, 0.9719], ["Ge", 0.2672, 0.447, 0.9879], ["Ge", 0.4852, 0.2595, 0.9792], ["Ge", 0.7571, 0.0246, 0.9871], ["Ge", 0.4934, 0.77, 0.0106], ["Ge", 0.7663, 0.5044, 0.0137], ["Hf", 0.0971, 0.5787, 0.8114], ["O", 0.0184, 0.9952, 0.4984], ["O", 0.2995, 0.5091, 0.6276], ["Ga", 0.7372, 0.1485, 0.8269], ["O", 0.5533, 0.4845, 0.6449], ["O", 0.8772, 0.0378, 0.7164], ["Ga", 0.5347, 0.0835, 0.6479], ["Ga", 0.2529, 0.7165, 0.6746], ["O", 0.3602, 0.8346, 0.9868], ["O", 0.87, 0.2962, 0.5654], ["O", 0.8412, 0.9251, 0.9565], ["O", 0.8577, 0.8646, 0.8549], ["O", 0.0325, 0.4045, 0.8119], ["O", 0.1131, 0.7795, 0.5412], ["O", 0.0466, 0.849, 0.7696], ["O", 0.2702, 0.7925, 0.9091], ["O", 0.3324, 0.1804, 0.7116], ["Ga", 0.0929, 0.8965, 0.7154], ["O", 0.7787, 0.815, 0.7714], ["Ga", 0.4566, 0.6609, 0.4973], ["O", 0.0695, 0.4218, 0.6023], ["O", 0.1958, 0.9954, 0.958], ["O", 0.4022, 0.6825, 0.6904], ["O", 0.6643, 0.2938, 0.4941], ["Ga", 0.3032, 0.3816, 0.6622], ["Ga", 0.3479, 0.5301, 0.5743], ["Ga", 0.8204, 0.4877, 0.7018], ["Ga", 0.7608, 0.0989, 0.6859], ["Ga", 0.2207, 0.8427, 0.576], ["Ga", 0.0975, 0.8964, 0.8201], ["Ga", 0.3911, 0.2959, 0.7451], ["Ga", 0.1332, 0.5795, 0.6141], ["Ga", 0.337, 0.6985, 0.9499], ["Ga", 0.9208, 0.745, 0.7565], ["O", 0.4146, 0.3898, 0.5585], ["O", 0.8881, 0.4279, 0.9848], ["Ga", 0.7938, 0.7506, 0.8876], ["Hf", 0.6594, 0.6957, 0.7445], ["O", 0.3255, 0.1503, 0.5351], ["O", 0.8752, 0.8242, 0.5566], ["Ga", 0.7995, 0.5641, 0.8163], ["Ga", 0.9996, 0.4019, 0.5487], ["O", 0.4198, 0.0086, 0.7615], ["O", 0.4803, 0.0995, 0.5917], ["O", 0.2595, 0.9556, 0.5023], ["Ga", 0.8689, 0.6657, 0.5772], ["O", 0.0549, 0.9145, 0.6572], ["O", 0.6111, 0.3076, 0.5682], ["Ga", 0.5805, 0.9991, 0.7497], ["O", 0.4068, 0.6725, 0.841], ["O", 0.0154, 0.2519, 0.95], ["O", 0.9535, 0.4341, 0.7256], ["O", 0.9917, 0.0297, 0.8118], ["O", 0.7763, 0.4845, 0.6486], ["Ga", 0.4177, 0.0258, 0.5447], ["O", 0.8152, 0.1075, 0.8737], ["Ga", 0.3692, 0.5224, 0.866], ["O", 0.3015, 0.2697, 0.6214], ["Ga", 0.052, 0.0299, 0.6206], ["O", 0.1429, 0.5954, 0.6738], ["Ga", 0.6961, 0.2322, 0.9136], ["O", 0.5773, 0.3281, 0.9392], ["O", 0.6269, 0.6638, 0.686], ["O", 0.4044, 0.364, 0.8695], ["O", 0.6264, 0.8839, 0.5612], ["O", 0.2255, 0.7397, 0.6192], ["O", 0.1527, 0.5677, 0.7576], ["O", 0.504, 0.5027, 0.4873], ["O", 0.3638, 0.5641, 0.9195], ["O", 0.7175, 0.6369, 0.5834], ["Ga", 0.7332, 0.2319, 0.5428], ["O", 0.7407, 0.0752, 0.544], ["O", 0.8991, 0.0516, 0.6044], ["Ga", 0.3225, 0.0071, 0.7122], ["Ga", 0.9321, 0.0101, 0.8654], ["Ga", 0.6355, 0.409, 0.7625], ["Ga", 0.9351, 0.0962, 0.7637], ["O", 0.5158, 0.311, 0.7822], ["O", 0.0728, 0.9443, 0.8771], ["O", 0.2259, 0.3843, 0.9397], ["O", 0.2458, 0.8503, 0.7061], ["O", 0.8015, 0.5936, 0.8709], ["Ga", 0.5672, 0.6678, 0.8501], ["O", 0.0016, 0.7194, 0.4792], ["O", 0.5494, 0.7632, 0.6277], ["O", 0.1642, 0.0464, 0.725], ["O", 0.6487, 0.7992, 0.8643], ["O", 0.7774, 0.4251, 0.7913], ["Ga", 0.9585, 0.7823, 0.6527], ["O", 0.2651, 0.915, 0.8253], ["O", 0.1398, 0.1608, 0.4643], ["Hf", 0.1691, 0.0998, 0.5245], ["O", 0.5742, 0.8475, 0.73], ["Ga", 0.5444, 0.387, 0.5241], ["O", 0.1434, 0.7336, 0.8357], ["Ga", 0.1798, 0.3399, 0.8231], ["O", 0.3991, 0.4133, 0.7061], ["O", 0.3879, 0.1461, 0.845], ["O", 0.8109, 0.6237, 0.7319], ["O", 0.4531, 0.644, 0.5551], ["O", 0.99, 0.7625, 0.7064], ["O", 0.5578, 0.543, 0.7469], ["O", 0.171, 0.3518, 0.6948], ["Ga", 0.1533, 0.285, 0.6014], ["Hf", 0.5352, 0.5069, 0.9408], ["O", 0.1018, 0.2507, 0.5489], ["O", 0.5588, 0.5384, 0.8813], ["O", 0.2549, 0.282, 0.7779], ["O", 0.2321, 0.4908, 0.8385], ["O", 0.6968, 0.5284, 0.9623], ["O", 0.6824, 0.0212, 0.6415], ["O", 0.0094, 0.4834, 0.9038], ["Hf", 0.7695, 0.9316, 0.5965], ["O", 0.7663, 0.8944, 0.4779], ["Ga", 0.661, 0.3552, 0.6563], ["Ga", 0.1021, 0.4889, 0.7129], ["Ga", 0.4901, 0.2643, 0.8375], ["O", 0.4003, 0.8578, 0.4437], ["O", 0.1527, 0.9955, 0.5787], ["Ga", 0.1707, 0.2127, 0.7287], ["O", 0.8725, 0.3609, 0.4666], ["O", 0.1708, 0.2695, 0.8744], ["O", 0.7023, 0.3746, 0.7133], ["O", 0.6305, 0.2266, 0.8582], ["Ga", 0.6675, 0.9621, 0.5135], ["O", 0.9484, 0.5609, 0.5452], ["O", 0.6593, 0.639, 0.8055], ["Ga", 0.7303, 0.8779, 0.8201], ["O", 0.7968, 0.3489, 0.9049], ["O", 0.5026, 0.6779, 0.9645], ["O", 0.5212, 0.0102, 0.497], ["O", 0.3451, 0.3539, 0.4582], ["Ga", 0.5065, 0.7853, 0.5762], ["O", 0.4207, 0.4159, 0.9828], ["O", 0.0274, 0.2241, 0.7537], ["O", 0.8364, 0.6964, 0.9367], ["O", 0.6833, 0.1179, 0.953], ["O", 0.0719, 0.4601, 0.4958], ["O", 0.0484, 0.7862, 0.9504], ["Ga", 0.6617, 0.6074, 0.6332], ["O", 0.9342, 0.6373, 0.8005], ["Ga", 0.4909, 0.546, 0.6936], ["O", 0.4395, 0.9681, 0.6731], ["Ga", 0.4569, 0.2614, 0.5944], ["Ga", 0.0874, 0.6227, 0.5196], ["O", 0.6607, 0.0141, 0.8019], ["O", 0.0534, 0.1893, 0.6318], ["O", 0.3035, 0.7009, 0.4885], ["O", 0.1979, 0.5689, 0.5587], ["Ga", 0.8984, 0.2143, 0.6139], ["O", 0.5893, 0.7387, 0.4867], ["O", 0.2771, 0.603, 0.9941], ["Ga", 0.1403, 0.8869, 0.9241], ["Ga", 0.2885, 0.7741, 0.8535], ["Ga", 0.3595, 0.032, 0.8117], ["O", 0.3877, 0.1933, 0.9427], ["O", 0.6196, 0.1072, 0.7127], ["Ga", 0.0822, 0.3511, 0.9144], ["Ga", 0.982, 0.8449, 0.5151], ["O", 0.5372, 0.2488, 0.6464], ["O", 0.9883, 0.6649, 0.6167], ["O", 0.814, 0.8199, 0.6376], ["Hf", 0.8486, 0.4957, 0.9223], ["O", 0.3784, 0.8809, 0.5668], ["Ga", 0.9244, 0.3416, 0.7745], ["Ga", 0.5042, 0.8093, 0.6782], ["O", 0.7878, 0.2349, 0.6534], ["O", 0.8286, 0.2053, 0.7861], ["Ga", 0.3112, 0.2729, 0.905]]}, "definitions": "The barrier for holes is the channel's valence edge less the insulator's, and that for electrons is the insulator's conduction edge less the channel's. By our own rule, the glass's valence edge passes over one filled level for every 20 anions, which in oxides usually puts it 0.2 to 0.7 eV under the highest, and with nitrogen can put it further. Its conduction edge passes over up to as many empty levels that are spread over fewer than ten atoms.", "notes_on_the_results": {"caveats": ["The channel has next to no gap in this calculation, and any that the real one has would lower the barrier for electrons."]}, "run_times": ["r²SCAN and HSE06 on the channel's crystal in our DFT code (8 atoms): 55 s on 16 vCPUs (Intel Xeon).", "melt, quench and vibrations of the glass with PET-MAD, 6 runs (120 atoms): 2,593 to 2,874 s each on 4 vCPUs (AMD EPYC).", "r²SCAN relaxation of the glass in our DFT code, 6 runs (120 atoms): 208 to 909 s each on 16 vCPUs (AMD EPYC, Intel Xeon).", "levels of the glass in our DFT code, once with HSE06 and twice with dielectric-dependent PBE0, 6 runs (120 atoms): 415 to 1,217 s each on 16 vCPUs (AMD EPYC, Intel Xeon).", "melt and quench of the insulator on the channel with PET-MAD, 10 runs (257 atoms): 720 to 2,070 s each on 16 vCPUs (AMD EPYC, Intel Xeon).", "r²SCAN relaxation of the stack in our DFT code, 10 runs (257 atoms): 458 to 1,048 s each on 16 vCPUs (AMD EPYC, Intel Xeon)."]}